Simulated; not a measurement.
{"formula": "Tl2FeCl4", "space_group": "P2_1", "property": "Bader charges", "method": {"name": "r²SCAN+U+rVV10 (U = 2.5 eV on Fe), with Bader's analysis of the density", "program": "our DFT code", "known_error": "In our tests on over 100 crystals, our DFT code's and VASP's mean charges of an element differed by 0.01 e in the median, and by about 0.3 e at most, in perchlorates, where our DFT code's match a calculation with all the electrons."}, "notes": ["A Bader charge is not an oxidation state: in a salt it's usually smaller, and in an alloy it also counts how the atoms share the space.", "Our own script averages the atoms' charges, and gives any maximum of the density on a bond between two like atoms of a non-metal or metalloid to those atoms.", "The values leave out spin–orbit coupling.", "The remaining notes are on the crystal's structure and ground state.", "In our tests on five chlorides and bromides, the gap in r²SCAN with a U was up to 1.5 eV too narrow.", "With spin–orbit coupling a gap in r²SCAN+U+rVV10 is usually too narrow, so it needn't be nearer the real one than the gap without.", "r²SCAN+U+rVV10 can choose the wrong magnetic order, or give one to a crystal that really has none.", "With a U, an order of the d orbitals can distort a crystal far more than it really does."], "structure": {"cell": {"a": 6.639, "b": 6.972, "c": 9.159, "beta": 110.85}, "sites": [["Tl", "2a", 0.1829, 0, 0.0286], ["Tl", "2a", 0.3033, 0.9979, 0.5846], ["Fe", "2a", 0.2086, 0.4884, 0.7811], ["Cl", "2a", 0.0182, 0.2512, 0.2873], ["Cl", "2a", 0.0344, 0.7369, 0.2882], ["Cl", "2a", 0.3768, 0.4577, 0.0496], ["Cl", "2a", 0.4368, 0.5056, 0.6449]], "relaxed_in": "r²SCAN+U+rVV10 (U = 2.5 eV on Fe)", "starting_structure": "a calculated one from the Alexandria database"}, "values": {"mean_charges_e": {"Tl": 0.77, "Fe": 1.29, "Cl": -0.71}, "mean_basin_volumes_Å3": {"Tl": 30.8, "Fe": 12.8, "Cl": 30.9}}, "ground_state": {"method": "r²SCAN+U+rVV10", "program": "our DFT code", "energy_above_hull_meV_per_atom": 51, "magnetic_order": "antiferromagnetic"}, "notes_on_the_results": {"notes": ["The remaining notes are on the crystal's structure and ground state.", "The crystal's relaxation began in space group P2_1/m with 14 atoms in the primitive cell, and didn't keep that symmetry."]}, "run_times": {"this_property": ["Our DFT code, r²SCAN+U+rVV10 single point with Bader charges (14 atoms, 96 k-points, spin-polarised): 84 s on 16 vCPUs (Intel Xeon)."]}}